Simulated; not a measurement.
{"formula": "Al2SiS", "space_group": "I-42d", "property": "electric field gradients and quadrupole couplings", "method": {"name": "r²SCAN", "program": "dft", "known_error": "In our tests on 74 crystals, 83 quadrupole couplings of various elements lay typically 10% from the measured ones, and within 25% four times in five, though small ones can be far off."}, "notes": ["The gradients are for atoms at rest. Vzz is the tensor's principal value of largest size. A coupling is the size of eQVzz/h, for the isotope's tabulated quadrupole moment Q (Stone, IAEA, INDC(NDS)-0833, 2021).", "The remaining notes are on the crystal's structure and ground state.", "The gap in r²SCAN is typically 20 to 30% too narrow, by our tests."], "structure": {"cell": {"a": 5.545, "c": 11.265}, "sites": [["Al", "8d", 0.2469, 0.25, 0.125], ["Si", "4a", 0, 0, 0], ["S", "4b", 0, 0, 0.5]], "relaxed_in": "r²SCAN", "starting_structure": "a calculated one from the Alexandria database"}, "values": {"sites": {"Al": {"Vzz_1e21_V_per_m2": -5.17, "asymmetry": 0.46, "Vzz_axis": "at 35° to its shortest bond (to Si)", "isotope": "27Al", "quadrupole_coupling_size_MHz": 18.3, "highest_NQR_line_MHz": 5.3}, "Si": {"Vzz_1e21_V_per_m2": -0.23, "asymmetry": 0.0}, "S": {"Vzz_1e21_V_per_m2": 1.13, "asymmetry": 0.0, "isotope": "33S", "quadrupole_coupling_size_MHz": 1.9, "highest_NQR_line_MHz": 0.948}}}, "ground_state": {"method": "r²SCAN", "program": "dft", "energy_above_hull_meV_per_atom": 77, "magnetic_order": "none"}, "notes_on_the_results": {"notes": ["By Löwdin's projections, Al's p orbital along the axis of Vzz holds 0.74 electrons, and the two across it 0.48 each on average. These counts move charge from anions to cations, so they compare only between sites with like neighbours, and to about 0.03 electron. In our tests such counts followed large changes of a gradient, but not always those of about 10%."]}, "run_times": {"this_property": ["r²SCAN single point with electric field gradients (8 atoms, 245 k-points): 7 s on 4 vCPUs (AMD EPYC).", "r²SCAN single point (8 atoms, 245 k-points): 11 s on 4 vCPUs (AMD EPYC).", "Together these used 72 vCPU-seconds."]}}